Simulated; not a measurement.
{"formula": "Fe3RhAl4", "space_group": "P4/mmm", "property": "electric field gradients and quadrupole couplings", "method": {"name": "r²SCAN", "program": "dft", "known_error": "In our tests on 74 crystals, none a known magnet or with a U, 83 quadrupole couplings lay typically 10% from the measured ones, but small ones can be far off, and in four salts with nearly degenerate d orbitals Fe's Mössbauer splittings were mostly 1.6 to 3 times too large."}, "notes": ["The gradients are for atoms at rest. Vzz is the tensor's principal value of largest size. A coupling is the size of eQVzz/h, for the isotope's tabulated quadrupole moment Q (Stone, IAEA, INDC(NDS)-0833, 2021). A site's number counts its element's sites in the structure's order.", "The gradients are those of the magnetic state, whose order, uneven filling of the orbitals or slight distortion can give a site a gradient or an asymmetry that the structure's symmetry forbids. Where it makes a site's atoms differ, the largest is given. An NQR line leaves out the hyperfine field of that order, which would split it.", "The remaining notes are on the crystal's structure and ground state.", "r²SCAN can give a metal moments that are too large, or that the real one lacks, and can choose the wrong order."], "caution": "Some of these results are doubtful; see the notes after them.", "structure": {"cell": {"a": 2.822, "c": 12.861}, "sites": [["Fe", "1a", 0, 0, 0], ["Fe", "2g", 0, 0, 0.2524], ["Rh", "1b", 0, 0, 0.5], ["Al", "2h", 0.5, 0.5, 0.1263], ["Al", "2h", 0.5, 0.5, 0.3767]], "relaxed_in": "r²SCAN", "starting_structure": "a calculated one from the Alexandria database"}, "values": {"sites": {"Fe1": {"Vzz_1e21_V_per_m2": -3.53, "asymmetry": 0.0}, "Fe2": {"Vzz_1e21_V_per_m2": -3.17, "asymmetry": 0.0}, "Rh": {"Vzz_1e21_V_per_m2": 10.1, "asymmetry": 0.0}, "Al1": {"Vzz_1e21_V_per_m2": -0.92, "asymmetry": 0.0, "Vzz_axis": "along c", "isotope": "27Al", "quadrupole_coupling_size_MHz": 3.28, "highest_NQR_line_MHz": 0.983}, "Al2": {"Vzz_1e21_V_per_m2": -0.65, "asymmetry": 0.0, "Vzz_axis": "along c", "isotope": "27Al", "quadrupole_coupling_size_MHz": 2.31, "highest_NQR_line_MHz": 0.694}}}, "ground_state": {"method": "r²SCAN", "program": "dft", "energy_above_hull_meV_per_atom": null, "magnetic_order": "antiferromagnetic"}, "notes_on_the_results": {"notes": ["By Löwdin's projections, Al1's p orbital along the axis of Vzz holds 0.91 electrons, and the two across it 0.79 each on average; Al2's p orbital along the axis of Vzz holds 0.83 electrons, and the two across it 0.76 each on average. These counts move charge from anions to cations, so they compare only between sites with like neighbours, and to about 0.03 electron. In our tests an imbalance of under 0.2 electron followed the gradient poorly.", "At Fe1, Fe2 and Rh, a coarser mesh of k-points may change the gradient by up to a quarter, or by 0.04 × 10²¹ V/m² where it is small.", "The remaining notes are on the crystal's structure and ground state.", "The search for the ground state also went on from the structure and moments of another calculation of this crystal, which had ended lower than its usual starts, and whose times aren't counted here. That calculation began from its own structure, in space group P4/mmm, which may have been a measured one."]}, "run_times": {"this_property": ["r²SCAN single point with electric field gradients, 2 runs (16 atoms, spin-polarised): 64 s (486 k-points) and 90 s (968 k-points) on 4 vCPUs (Intel Xeon).", "r²SCAN single point (16 atoms, 486 k-points, spin-polarised): 58 s on 4 vCPUs (Intel Xeon).", "Together these used 14 vCPU-minutes."]}}